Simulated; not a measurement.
{"formula": "MnF2", "space_group": "P4_2/nmc", "property": "refractive index and optical absorption", "method": {"name": "r²SCAN+U by independent particles, moved to HSE06's gap, without excitons, local fields, phonons or spin–orbit coupling", "program": "dft", "known_error": "We have no test on magnets, and in our tests on 54 other crystals with direct gaps over 1.2 eV, it missed the refractive index measured below the gap by 3% on average."}, "notes": ["In a magnet one shift for all transitions is crude, and those within an ion's own shell, which colour many such crystals, are missing.", "The onsets share the error of HSE06's gap. We have no test on such salts of divalent manganese, and in our tests on ten ionic halides without moments, to which it gave 4 to 6 eV, HSE06 was 1.1 to 2.6 eV narrower than the measured band gap.", "The remaining notes are on the crystal's structure and ground state.", "In our tests on five chlorides and bromides, the gap in r²SCAN with a U was up to 1.5 eV too narrow. We have tested no fluoride, whose gap may be several eV too narrow.", "r²SCAN+U can choose the wrong magnetic order, or give one to a crystal that really has none."], "caution": "The crystal's structure or ground state is in some doubt; see the notes after the results.", "values": {"refractive_index_at_long_wavelengths": 1.54, "electronic_permittivity": 2.38, "refractive_index_at_589_nm": 1.55, "birefringence_at_long_wavelengths": 0.006, "birefringence_at_589_nm": 0.006, "abbe_number": 73, "onset_of_direct_absorption_at_1_per_μm_eV": 6.26, "onset_above_band_gap_eV": 1.03, "onset_of_direct_absorption_at_10_per_μm_eV": 7.26, "direct_absorption_at_589_nm_per_μm": 0, "efficiency_of_an_ideal_solar_cell_0.5_μm_thick_by_direct_absorption_percent": 0.0}, "measured": ["Measured on MnF2 (rutile, P42/mnm): electronic permittivity 2.25 (single crystal, along c, infrared reflectivity).", "Measured on MnF2 (P42/mnm): refractive index 1.4 (single crystal, at 6000 nm).", "Measured on MnF2 (P42/mnm): size of the birefringence 0.029 (at 632 nm)."], "structure": {"origin_choice": 2, "cell": {"a": 3.662, "c": 5.238}, "sites": [["Mn", "2a", 0.75, 0.25, 0.75], ["F", "4d", 0.25, 0.25, 0.0369]], "relaxed_in": "r²SCAN+U (U = 1.7 eV on Mn)", "starting_structure": "a calculated one from the Open Quantum Materials Database"}, "ground_state": {"method": "r²SCAN+U", "program": "dft", "energy_above_hull_meV_per_atom": 25, "magnetic_order": "antiferromagnetic"}, "notes_on_the_results": {"notes": ["Every transition is moved up by 1.18 eV, which makes the least direct gap 5.24 eV, as in HSE06. That is also its band gap.", "The transition across r²SCAN+U's least direct gap is forbidden or nearly so: its Kane energy 2|p|²/m is under 0.01 eV. The first transition at that point whose mean Kane energy is 1 eV or more lies 2.70 eV higher.", "Direct absorption that is under 1 per μm, but can still matter in a thick piece, begins at the least direct gap of 5.24 eV.", "The polarisations' onsets lie close together: their spread, from where one reaches 1 per μm to where all do, is 0.04 eV.", "Up to 12 eV, the mean ε₂, smoothed by 0.1 eV, has peaks of 1.2 at 8.2 eV and 2.7 at 10.6 eV.", "The remaining notes are on the crystal's structure and ground state.", "The crystal lies 25 meV per atom above another structure of this formula, a measured one (COD 9007535) in space group P4_2/mnm."]}, "run_times": {"this_property": ["HSE06 single point with band energies (12 atoms, 32 k-points, bands at 2 k-points, spin-polarised): 25 s on 16 vCPUs (Intel Xeon).", "r²SCAN+U single point with independent-particle optics (12 atoms, 256 k-points, 111 bands, k·p interpolation between the k-points, spin-polarised): 2.7 min on 4 vCPUs (Intel Xeon).", "r²SCAN+U single point with independent-particle optics (12 atoms, 256 k-points, 1 k-point for the optics, 40 empty bands, spin-polarised): 50 s on 4 vCPUs (Intel Xeon).", "Together these used 21 vCPU-minutes."]}}